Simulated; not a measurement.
{"formula": "Ag6SnBi", "space_group": "Pmm2", "property": "orbital make-up of the electronic states", "method": {"name": "r²SCAN, with Löwdin's projections of the states", "program": "our DFT code", "known_error": "In our tests on 61 crystals, our DFT code and VASP agreed within 0.05 eV on a centre and 1 point on a share nine times in ten, but another choice of orbitals often changes a share by 10 to 60% of itself, and typically moves a centre by 0.1 eV, or by 0.3 for an early metal's d and 0.7 for a metal's p."}, "notes": ["Our DFT code projects the states on free atoms' orbitals, made orthogonal by Löwdin's method, and our own script averages over energy, so counts and shares are approximate.", "A shell's centre is the mean energy of the middle 80% of its filled states, over all its element's atoms, and its marks are the means around their 10% and 90% points. Its count includes its share of the bonds, so a formally empty shell has one too.", "Energies are from the Fermi level, and states are counted down to −12 eV, or −17 for Sn 5s, Sn 5p, Bi 6s and Bi 6p. A shell may have gaps between its marks, so its centre is a mean and needn't be a level. Weight in a distant band can pull a mark far out, and the centre too.", "Densities of states are of both spins, and are converged to about 5%, except beside narrow peaks and in dips. Those at the Fermi level are averaged over about 0.1 eV, so beside a steep edge they take in its tail.", "The rest of the states lies in shells that aren't named, such as most elements' outer s, or in no orbital, as between the atoms. Most metals' empty p shells aren't projected on, so their neighbours' counts and shares take in part of that weight.", "These states are calculated without spin–orbit coupling, which would split Bi 6p and Sn 5p.", "The remaining notes are on the crystal's structure and ground state.", "r²SCAN puts grey tin, the reference for Sn, about 0.1 eV per atom too far below white tin, the metal (against the real difference in Mehl et al., arXiv:2010.07168). So a metal's formation energy can be about 0.1 eV too high for each Sn atom, as our fit to measured intermetallics also finds, with a wide scatter. That changes its energy above the hull only where elemental Sn is a competing phase."], "structure": {"cell": {"a": 4.802, "b": 6.143, "c": 5.344}, "sites": [["Ag", "1a", 0, 0, 0], ["Ag", "1d", 0.5, 0.5, 0.3754], ["Ag", "2g", 0, 0.2619, 0.5498], ["Ag", "2h", 0.5, 0.2603, 0.8637], ["Sn", "1b", 0, 0.5, 0.048], ["Bi", "1c", 0.5, 0, 0.37]], "relaxed_in": "r²SCAN", "starting_structure": "a calculated one, made by putting other elements into a structure from the Materials Project or the Crystallography Open Database and relaxing it with the learned potential PET-OMat"}, "values": {"filled_shells": {"Ag 4d": {"electrons_per_atom": 9.9, "centre_eV": -5.03, "lower_mark_eV": -6.1, "upper_mark_eV": -3.9}, "Sn 5s": {"electrons_per_atom": 1.7, "centre_eV": -7.51, "lower_mark_eV": -9.1, "upper_mark_eV": -1.9}, "Sn 5p": {"electrons_per_atom": 3.2, "centre_eV": -3.24, "lower_mark_eV": -6.4, "upper_mark_eV": -0.6}, "Bi 6s": {"electrons_per_atom": 1.9, "centre_eV": -11.2, "lower_mark_eV": -12.0, "upper_mark_eV": -4.0}, "Bi 6p": {"electrons_per_atom": 3.8, "centre_eV": -3.32, "lower_mark_eV": -6.4, "upper_mark_eV": -0.6}}, "states_at_the_fermi_level_per_eV_per_atom": 0.25, "mean_states_per_eV_per_atom_in_ranges_from_the_fermi_level": {"−1.5 to 0 eV": 0.3, "−0.3 to 0 eV": 0.24, "0 to 0.3 eV": 0.24, "0 to 1.5 eV": 0.27}, "shares_at_the_fermi_level_percent": {"Bi 6p": 28, "Sn 5p": 27, "Ag 4d": 13, "Sn 5s": 3, "Bi 6s": 1, "the rest": 29}, "states_at_the_fermi_level_per_eV_per_atom_of_its_element": {"Ag 4d": 0.044, "Sn 5s": 0.055, "Sn 5p": 0.54, "Bi 6s": 0.022, "Bi 6p": 0.56}}, "ground_state": {"method": "r²SCAN", "program": "our DFT code", "energy_above_hull_meV_per_atom": 50, "magnetic_order": "none"}, "notes_on_the_results": {"notes": ["Within 1.5 eV of the Fermi level the density of states, per eV and atom and averaged over about 0.1 eV, is highest (0.40) at −1.30 eV. Within 1.5 eV of the Fermi level it is lowest (0.23) at +0.25 eV."]}, "run_times": {"this_property": ["Our DFT code, r²SCAN single point with density of states (8 atoms, 336 k-points, 1,848-point k-mesh for the density of states): 38 s on 16 vCPUs (AMD EPYC)."]}}